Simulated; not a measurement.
{"formula": "PuAsN", "space_group": "Cmcm", "property": "magnetic ground state among collinear orders", "method": {"name": "r²SCAN", "program": "dft", "known_error": "On compounds of Ce, Yb and the actinides in our tests, it told rightly whether a magnet has a net moment or is an antiferromagnet in 29 of 41, and gave moments to 30 of 43 that have no magnetic order."}, "notes": ["The moments are spins alone, and a site's is that within a sphere whose radius is about 0.4 of its atom's shortest bond.", "The values with spin–orbit coupling rest on a further run, with no atom moved and the spins started along c. All the others leave it out. A small change in an actinide's spin doesn't show that the coupling matters little.", "The polarisation is averaged over about 0.1 eV.", "A partly filled 5f shell has several states in r²SCAN, and a calculation can end in one that is up to 0.1 eV per atom above the lowest, with another gap and another ranking of the magnetic orders. In our tests, r²SCAN's volumes for metals with moments on plutonium ran from 6% too small to 10% too large.", "The moments on plutonium are the spins alone, without the orbital moment, which opposes the spin and is usually as large or larger. The real moments on plutonium, and their order, may be quite different, and in many such metals they vanish.", "DFT can miss strong correlation in the 5f bands of plutonium, so the real states at the Fermi level may be quite different.", "r²SCAN can give a metal moments that are too large, or that the real one lacks, and can choose the wrong order."], "caution": "Some of these results are doubtful; see the notes after them.", "values": {"magnetic_order": "ferromagnetic", "kind_of_order_is_decided_in_this_method": false, "net_moment_μB_per_formula_unit": 4.13, "magnetisation_T": 0.89, "site_moments_μB": {"Pu": [3.82, 3.7], "As": [-0.01, -0.06], "N": [-0.23, -0.27]}, "spin_polarisation_at_fermi_level_percent": 83, "with_spin_orbit": {"sizes_of_spin_moments_μB": {"Pu": {"from": 3.5, "to": 3.62}, "N": 0.22}, "net_spin_moment_μB_per_formula_unit": 3.94}, "without_it_on_the_same_k_points": {"sizes_of_spin_moments_μB": {"Pu": {"from": 3.7, "to": 3.82}, "N": 0.26}, "net_spin_moment_μB_per_formula_unit": 4.12}, "list_of_orders_from_another_structure_or_filling": [{"order": "spins opposed in 1/4 of the Pu–Pu pairs at 3.54 Å and half at 5.10 Å", "energy_meV_per_magnetic_atom": -13.0}, {"order": "spins opposed in none of the Pu–Pu pairs at 3.54 Å and all at 5.10 Å", "energy_meV_per_magnetic_atom": -5.2}, {"order": "parallel spins", "energy_meV_per_magnetic_atom": 0}, {"order": "spins opposed in half of the Pu–Pu pairs at 3.54 Å and none at 5.10 Å", "energy_meV_per_magnetic_atom": 33}, {"order": "spins opposed in all of the Pu–Pu pairs at 3.54 Å and all at 5.10 Å", "energy_meV_per_magnetic_atom": 138}]}, "structure": {"cell": {"a": 4.089, "b": 13.85, "c": 3.809}, "sites": [["Pu", "4c", 0, 0.1708, 0.25], ["As", "4c", 0, 0.4422, 0.25], ["N", "4c", 0, 0.7412, 0.25]], "relaxed_in": "r²SCAN", "starting_structure": "a calculated one from the Alexandria database"}, "ground_state": {"method": "r²SCAN", "program": "dft", "energy_above_hull_meV_per_atom": 70}, "notes_on_the_results": {"notes": ["By their coarse meshes of k-points, the list's energies can be several meV off.", "The runs in the list of orders had another structure, spin state or filling of the orbitals than the ground state, so their energies don't measure the coupling of its spins.", "The crystal lies 70 meV per atom above another structure of this formula, one built by analogy with a form of CeAsN, in space group Imm2.", "The magnetic order is undecided, since an order that lay near or below parallel spins in rougher runs has no final run on this structure. The values are for the lowest that has one.", "This is the lowest state found from ten collinear starts. The list's distances and energies, per Pu, are from rougher runs with fewer k-points, on the structure to which parallel spins first relaxed. With the two compared states relaxed and with the full k-points, the best other state lies 25 meV per Pu higher. The list leaves out further states, from +39 up.", "Parallel spins gain 68 meV per Pu by a distortion that changes the crystal's symmetry, to which an opposed order led. Much of that gain may come from another filling of the f orbitals, and not from the atoms' moves.", "A distortion to a lower symmetry strains the crystal by up to 0.6% and shifts atoms by up to 0.07 Å, which is averaged out in the structure that is given. Before that averaging, half of Pu has 4 N (1 at 2.22, 2 at 2.26 and 1 at 2.27 Å) and half has 4 N (3 at 2.27 and 1 at 2.31 Å).", "Another order, which lay 5.2 meV per Pu below parallel spins in the rougher runs, has no final run on this state's structure. So their lead may be smaller."]}}